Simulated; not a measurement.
{"formula": "MnSc2Se4", "space_group": "C2/m", "property": "magnetic ground state among collinear orders", "method": {"name": "r²SCAN", "program": "dft", "known_error": "On insulators without a U in our tests, it told rightly whether a magnet has a net moment or is an antiferromagnet in 124 of 135, missed measured ordered moments by 0.4 μB on average, and gave an order to 9 of 22 that really have none. Its competing phases and elements may have used any of our builds. Put on one zero, their energies agreed within 0.13 meV per atom in nine of ten, but about one magnetic run in fifty ended in another state."}, "notes": ["The moments are spins alone, and a site's is that within a sphere whose radius is about 0.4 of its atom's shortest bond.", "A label such as Se2 counts that element's sites, in the structure's order."], "caution": "Some of these results are doubtful; see the notes after them.", "values": {"magnetic_order": "antiferromagnetic", "kind_of_order_is_decided_in_this_method": true, "net_moment_μB_per_formula_unit": 0.0, "site_moments_μB": {"Mn": [4.37, -4.37], "Se2": [0.03, -0.03]}, "list_of_orders": [{"order": "the ground state's order (spins opposed in none of the Mn–Mn pairs at 3.84 Å, none at 6.69 Å and all at 7.35 Å)", "energy_meV_per_magnetic_atom": -16.4}, {"order": "spins opposed in all of the Mn–Mn pairs at 3.84 Å, none at 6.69 Å and half at 7.35 Å", "energy_meV_per_magnetic_atom": -12.1}, {"order": "spins opposed in all of the Mn–Mn pairs at 3.84 Å, all at 6.69 Å and half at 7.35 Å", "energy_meV_per_magnetic_atom": -11.4}, {"order": "spins opposed in none of the Mn–Mn pairs at 3.84 Å, all at 6.69 Å and all at 7.35 Å", "energy_meV_per_magnetic_atom": -10.6}, {"order": "parallel spins", "energy_meV_per_magnetic_atom": 0}]}, "measured": ["Measured on Sc2MnSe4 (Fd-3m): saturation moment per atom 0.6786 μB (single crystal, in a saturating field, 0.5 K, pulsed-field magnetization to 23 T)."], "structure": {"cell": {"a": 14.194, "b": 3.839, "c": 6.692, "beta": 117.64}, "sites": [["Mn", "2a", 0, 0, 0], ["Sc", "4i", 0.2634, 0, 0.2758], ["Se", "4i", 0.1221, 0, 0.4443], ["Se", "4i", 0.3684, 0, 0.0244]], "relaxed_in": "r²SCAN", "starting_structure": "a calculated one from the Alexandria database"}, "ground_state": {"method": "r²SCAN", "program": "dft", "energy_above_hull_meV_per_atom": 15}, "notes_on_the_results": {"notes": ["By their coarse meshes of k-points, the list's energies can be several meV off.", "The crystal lies 15 meV per atom above another structure of this formula, one from the Materials Project in space group Fd-3m.", "Spins are parallel out to 6.69 Å, and opposed in all of the Mn–Mn pairs at 7.35 Å and in all at 7.40 Å. The spins form alternating (100) layers, 6.3 Å apart.", "This is the lowest state found from six collinear starts. The list's distances and energies, per Mn, are from rougher runs with fewer k-points, on the structure relaxed from parallel spins. With the full k-points, and relaxed only where that promised a gain, this state lies 16.4 meV per Mn below parallel spins. Relaxing this order promised next to no gain, so its structure is the one to which the parallel start relaxed. The list leaves out further states, from −7.9 up.", "Without a U, the gap in r²SCAN of a compound with moments on an open d shell can be several times too narrow."]}}